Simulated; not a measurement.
{"formula": "Ca2Rh4ZnSn3", "space_group": "P-4m2", "property": "Bader charges", "method": {"name": "r²SCAN, with Bader's analysis of the density", "program": "our DFT code", "known_error": "In our tests on over 100 crystals, our DFT code's and VASP's mean charges of an element differed by 0.01 e in the median, and by about 0.3 e at most, in perchlorates, where our DFT code's match a calculation with all the electrons."}, "notes": ["Sites are numbered by element in the order of the structure's list, and are given only where an element's atoms differ by 0.05 e or more.", "A Bader charge is not an oxidation state: in a salt it's usually smaller, and in an alloy it also counts how the atoms share the space.", "Our own script averages the atoms' charges, and gives any maximum of the density on a bond between two like atoms of a non-metal or metalloid to those atoms.", "Electrons between the atoms, as in an electride, count as an atom's unless the density has a maximum there.", "The values leave out spin–orbit coupling."], "values": {"mean_charges_e": {"Ca": 1.45, "Rh": -0.97, "Zn": 0.21, "Sn": 0.25}, "charges_of_unlike_sites_e": {"Rh1": -0.79, "Rh2": -0.79, "Rh3": -1.14, "Sn1": 0.3, "Sn2": 0.22}, "mean_basin_volumes_Å3": {"Ca": 14.4, "Rh": 23.6, "Zn": 15.7, "Sn": 22.0}}, "structure": {"cell": {"a": 4.381, "c": 10.674}, "sites": [["Ca", "2g", 0, 0.5, 0.2508], ["Rh", "1a", 0, 0, 0], ["Rh", "1b", 0.5, 0.5, 0], ["Rh", "2g", 0, 0.5, 0.6272], ["Zn", "1c", 0.5, 0.5, 0.5], ["Sn", "1d", 0, 0, 0.5], ["Sn", "2g", 0, 0.5, 0.8686]], "relaxed_in": "r²SCAN", "starting_structure": "a calculated one from the Alexandria database"}, "ground_state": {"method": "r²SCAN", "program": "our DFT code", "energy_above_hull_meV_per_atom": 35, "magnetic_order": "none"}, "run_times": {"this_property": ["Our DFT code, r²SCAN single point with Bader charges (10 atoms, 432 k-points): 45 s on 4 vCPUs (AMD EPYC)."]}}